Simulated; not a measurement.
{"formula": "EuTaO4", "space_group": "C2/c", "property": "phonon spectrum", "method": {"name": "harmonic phonons by finite displacements in r²SCAN", "program": "The DFT code for the forces and phonopy 4.13 for the interpolation, with our own scripts for the force constants and sums", "known_error": "In our tests of r²SCAN on magnetic insulators, mostly with a U, the highest optical frequency at Γ, without any longitudinal shift, was typically 1% from the measured one and at worst 35% (17 crystals), and the entropy, which lacks the spins' part, up to 22% too low (4)."}, "notes": ["The force constants are from frozen waves at 6 distinct wavevectors, on a superlattice that is at least 10 Å across.", "The LO–TO splitting is from Born charges and ε∞ found by perturbation theory with PBEsol+U, on the crystal as relaxed in PBEsol+U, with a U of 8.8 eV on Eu, so the longitudinal modes and the highest frequency are less sure than the rest.", "The optical frequencies at Γ are without the shift of the longitudinal modes.", "The sums over the modes are given whether or not the crystal survives to each temperature, and leave out anharmonicity, thermal expansion and the spins' part.", "An instability between the calculated wavevectors could be missed, as could a weak one to a uniform strain.", "The Debye temperature is that of a Debye spectrum with the same mean frequency, and can lie far from the usual one, which rests on the sound waves.", "The dispersion's lines are in the reciprocal axes of the conventional cell, and run from Γ up to the wave that doubles the primitive cell. A point with * is interpolated, which is least sure for the lowest branches, and can make a real mode imaginary. At ζ = 0 the longitudinal modes have their shift for that direction.", "Wavevectors q are in the reciprocal axes of the conventional cell. After ≡ comes the shortest equivalent one.", "The values leave out spin–orbit coupling.", "The remaining notes are on the crystal's structure and ground state.", "r²SCAN puts Eu's filled 4f levels too high, which narrows the gap of a compound of divalent Eu or closes it, and its volume can be 5% too small. It also binds trivalent Eu too weakly, by about 0.6 eV for each Eu atom beyond its usual error, in our test against measurement.", "Beside the open 4f shell of trivalent Ce, Eu or Yb, the gap in r²SCAN usually opens at the 4f levels, and was 4 to 8 times too narrow in our tests on five oxides.", "r²SCAN can choose the wrong magnetic order, or give one to a crystal that really has none."], "caution": "The crystal's structure or ground state is in some doubt; see the notes after the results.", "structure": {"cell": {"a": 7.081, "b": 11.075, "c": 5.104, "beta": 130.32}, "sites": [["Eu", "4e", 0, 0.131, 0.25], ["Ta", "4e", 0, 0.6011, 0.25], ["O", "8f", 0.1551, 0.2904, 0.6639], ["O", "8f", 0.2373, 0.4695, 0.2049]], "relaxed_in": "r²SCAN", "starting_structure": "a calculated one from the Materials Project"}, "values": {"has_imaginary_modes": false, "highest_frequency_cm-1": 820, "optical_frequencies_at_gamma_cm-1": [108, 111, 132, 137, 156, 164, 168, 178, 180, 188, 191, 237, 252, 280, 313, 319, 326, 339, 351, 381, 416, 423, 431, 467, 522, 525, 615, 632, 635, 644, 668, 793, 802], "highest_longitudinal_frequency_at_gamma_cm-1": 820, "frequencies_at_zone_boundary_cm-1": {"q = (1, 0, 0) ≡ (0, 1, 0)": [68, 69, 86, 95, 96, 130, 132, 133, 147, 151, 152, 184, 200, 204, 242, 259, 271, 282, 308, 338, 386, 406, 408, 414, 424, 437, 476, 506, 528, 634, 639, 667, 673, 686, 806, 815], "q = (1/2, 1/2, 0)": [72, 82, 100, 103, 113, 132, 135, 146, 152, 172, 177, 183, 200, 221, 229, 271, 272, 302, 316, 337, 363, 364, 404, 422, 429, 445, 466, 476, 602, 611, 622, 624, 688, 725, 801, 801], "q = (1/2, 1/2, 1/2)": [72, 91, 91, 112, 120, 126, 146, 149, 156, 166, 169, 172, 224, 242, 251, 267, 306, 313, 317, 340, 362, 364, 374, 424, 444, 448, 466, 474, 583, 584, 633, 634, 653, 768, 786, 816], "q = (0, 0, 1/2)": [84, 84, 101, 101, 116, 116, 126, 126, 175, 175, 193, 193, 237, 237, 282, 282, 309, 309, 326, 326, 364, 364, 374, 374, 447, 447, 469, 469, 585, 585, 633, 633, 701, 701, 798, 798], "q = (1, 0, 1/2)": [86, 86, 98, 98, 115, 115, 124, 124, 175, 175, 198, 198, 223, 223, 249, 249, 324, 324, 341, 341, 356, 356, 404, 404, 449, 449, 465, 465, 584, 584, 624, 624, 700, 700, 802, 802]}, "dispersion_cm-1": {"(ζ, 0, 0)": {"ζ = 0": [0, 0, 0, 108, 111, 132, 137, 156, 164, 168, 178, 188, 191, 226, 237, 252, 280, 313, 319, 339, 351, 364, 385, 416, 423, 431, 467, 522, 590, 615, 635, 644, 668, 730, 793, 802], "ζ = 1/2*": [72, 73, 101, 105, 123, 127, 138, 141, 154, 164, 184, 184, 200, 227, 228, 252, 272, 306, 317, 344, 348, 400, 404, 405, 423, 448, 462, 477, 599, 616, 619, 626, 695, 718, 800, 801], "ζ = 1": [68, 69, 86, 95, 96, 130, 132, 133, 147, 151, 152, 184, 200, 204, 242, 259, 271, 282, 308, 338, 386, 406, 408, 414, 424, 437, 476, 506, 528, 634, 639, 667, 673, 686, 806, 815]}, "(0, ζ, 0)": {"ζ = 0": [0, 0, 0, 108, 111, 132, 141, 156, 164, 168, 178, 180, 188, 191, 237, 273, 313, 319, 321, 326, 339, 351, 381, 416, 431, 467, 483, 525, 530, 632, 635, 644, 668, 705, 802, 820], "ζ = 1/2*": [39, 42, 69, 102, 110, 117, 139, 142, 154, 161, 170, 181, 196, 200, 237, 271, 289, 297, 308, 332, 368, 374, 396, 413, 434, 455, 480, 518, 526, 632, 637, 655, 668, 699, 804, 818], "ζ = 1": [68, 69, 86, 95, 96, 130, 132, 133, 147, 151, 152, 184, 200, 204, 242, 259, 271, 282, 308, 338, 386, 406, 408, 414, 424, 437, 476, 506, 528, 634, 639, 667, 673, 686, 806, 815]}, "(0, 0, ζ)": {"ζ = 0": [0, 0, 0, 108, 111, 132, 137, 158, 164, 178, 179, 188, 188, 228, 237, 252, 280, 313, 319, 329, 339, 351, 399, 416, 423, 431, 467, 522, 615, 619, 635, 644, 668, 734, 793, 802], "ζ = 1/4*": [55, 59, 103, 107, 121, 127, 138, 139, 154, 167, 192, 194, 222, 237, 241, 267, 286, 318, 320, 325, 341, 351, 399, 403, 424, 446, 461, 493, 600, 619, 628, 636, 675, 726, 799, 799], "ζ = 1/2": [84, 84, 101, 101, 116, 116, 126, 126, 175, 175, 193, 193, 237, 237, 282, 282, 309, 309, 326, 326, 364, 364, 374, 374, 447, 447, 469, 469, 585, 585, 633, 633, 701, 701, 798, 798]}}, "density_of_states": {"bin_width_cm-1": 50, "percent_of_modes": [1, 7, 14, 12, 7, 6, 10, 6, 9, 6, 1, 3, 8, 3, 2, 3, 4]}, "mean_frequency_cm-1": 349, "mean_frequency_by_element_cm-1": {"Eu": 141, "Ta": 181, "O": 444}, "debye_temperature_of_the_mean_frequency_K": 670, "widest_gap_cm-1": 0, "zero_point_energy_meV_per_atom": 65.0, "vibrational_free_energy_meV_per_atom": {"50 K": 65, "100 K": 63, "200 K": 53, "298 K": 35, "600 K": -55, "1000 K": -231}, "vibrational_entropy_J_per_K_mol_atoms": {"50 K": 1.5, "100 K": 5.5, "200 K": 13.8, "298 K": 20.8, "600 K": 35.8, "1000 K": 47.9}, "isochoric_heat_capacity_J_per_K_mol_atoms": {"50 K": 3.4, "100 K": 8.6, "200 K": 15.5, "298 K": 19.2, "600 K": 23.1, "1000 K": 24.2}, "isochoric_specific_heat_at_298_K_J_per_g_K": 0.29, "mean_on_site_force_constant_N_per_m": {"Eu": 212, "Ta": 589, "O": 219}, "rms_displacement_along_one_axis_at_298_K_Å": {"Eu": 0.064, "Ta": 0.059, "O": 0.079}, "rms_displacement_along_one_axis_at_0_K_Å": {"Eu": 0.03, "Ta": 0.027, "O": 0.055}, "rms_displacement_by_axis_at_298_K_Å": {"Eu": {"a": 0.063, "b": 0.064, "c": 0.065}, "Ta": {"a": 0.059, "b": 0.064, "c": 0.054}, "O": {"a": 0.079, "b": 0.078, "c": 0.08}}}, "ground_state": {"method": "r²SCAN", "program": "dft", "energy_above_hull_meV_per_atom": 0, "magnetic_order": "ferromagnetic", "kind_of_order_is_decided_in_this_method": false}, "notes_on_the_results": {"notes": ["The zone's boundary is listed only where a wave doubles the cell. The softest mode there has 48% of its kinetic energy on Ta and 44% on Eu, and moves the atoms mostly along a.", "The spectrum has no gap wider than 6 cm⁻¹.", "The forces are those of its calculated ferromagnetic order at 0 K.", "The remaining notes are on the crystal's structure and ground state.", "Its Eu has a moment of about 6 μB, which marks it as trivalent, or nearly so. The real trivalent ion has no moment in its ground state, since its orbital moment, which is left out here, cancels its spin. r²SCAN also puts its one empty majority-spin 4f level at or just above the Fermi level, which closes any real gap or makes it far too narrow.", "The magnetic order is undecided, since the lowest states are too close to rank with confidence.", "The gap depends on the order: in r²SCAN and on the same k-points, another state, with opposed spins and no net moment, has a gap that is 0.23 eV wider."]}, "run_times": {"this_property": ["r²SCAN single point, 85 runs (spin-polarised): from 25 s (12 atoms, 360 k-points) to 1.7 min (24 atoms, 180 k-points) on 16 vCPUs (AMD EPYC), summing to 1.7 h.", "PBEsol+U single point, 4 runs (12 atoms, spin-polarised): from 8 s (36 k-points, light settings) to 12 s (60 k-points) on 4 vCPUs (AMD EPYC), summing to 41 s.", "PBEsol+U single point (12 atoms, 288 k-points, spin-polarised): 14 s on 16 vCPUs (AMD EPYC).", "PBEsol+U search for the lowest filling of the orbitals, 2 runs (12 atoms, 16 k-points, spin-polarised, light settings): 6 to 51 s each on 4 vCPUs (AMD EPYC).", "PBEsol+U relaxation (12 atoms, 60 k-points, spin-polarised, 7 steps): 29 s on 4 vCPUs (AMD EPYC).", "PBEsol+U single point with band energies, 2 runs (12 atoms, 288 k-points, spin-polarised): 12 s (bands at 20 k-points) and 15 s (bands at 110 k-points) on 16 vCPUs (AMD EPYC).", "PBEsol+U DFPT permittivity and Born charges with their ground state (12 atoms, 96 k-points, 192-point k-mesh for the field's response in a reduced basis, 320-point k-mesh for the sum of the electric susceptibility, spin-polarised): 4.0 min on 16 vCPUs (AMD EPYC).", "phonopy, phonon spectrum and thermal properties from given force constants (12 atoms): 6 s on 4 vCPUs (AMD EPYC).", "phonopy, phonon density of states from given force constants (12 atoms): 4 s on 4 vCPUs (AMD EPYC).", "phonopy, phonon dispersion from given force constants (12 atoms): 2 s on 4 vCPUs (AMD EPYC).", "Together these used 29 vCPU-hours."]}}